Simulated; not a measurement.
{"formula": "IrAsS", "space_group": "Pmn2_1", "property": "band gap under pressure", "method": {"name": "r²SCAN, from cells of slightly less and more volume with the shape and atoms relaxed, at 0 K", "program": "dft", "known_error": "In our tests of r²SCAN on nine mostly stiff crystals without moments, the gap's dE/d ln V was on average 1.0 eV from the measured one and its dE/dP 7 meV per GPa, though a soft crystal's error per GPa can be many times that."}, "notes": ["The slopes leave out spin–orbit coupling, which can change them.", "The remaining notes are on the crystal's structure and ground state.", "The gap in r²SCAN is typically 20 to 30% too narrow, by our tests."], "caution": "Some of these results are doubtful; see the notes after them.", "structure": {"cell": {"a": 3.707, "b": 4.712, "c": 5.813}, "sites": [["Ir", "2a", 0, 0.246, 0], ["As", "2a", 0, 0.4565, 0.3793], ["S", "2a", 0, 0.0562, 0.6189]], "relaxed_in": "r²SCAN", "starting_structure": "a calculated one from the Open Quantum Materials Database"}, "values": {"gap_slope_with_pressure_meV_per_GPa": 19.7, "gap_slope_with_log_volume_eV": -3.39, "least_direct_gap_slope_with_log_volume_eV": -0.15, "hydrostatic_bulk_modulus_GPa": 172}, "ground_state": {"method": "r²SCAN", "program": "dft", "energy_above_hull_meV_per_atom": 39, "band_gap_eV": 1.13, "band_gap_with_spin_orbit_eV": 1.05, "magnetic_order": "none"}, "notes_on_the_results": {"notes": ["With 2% less and more volume (steps of 0.02 in ln V), and the shape and atoms relaxed, the pressure changes by +3.61 and −3.28 GPa, which is a bulk modulus of 172 GPa. Each 1% of volume changes a by 0.31%, b by 0.40% and c by 0.30%.", "The r²SCAN gap changes by +69 meV when squeezed and by −66 meV when stretched, so dE/d ln V is −3.39 eV and dE/dP is 19.7 meV per GPa.", "The least direct gap changes by +3 meV when squeezed and by −3 meV when stretched, so its dE/d ln V is −0.15 eV and its dE/dP is 0.9 meV per GPa.", "A slope of under 1 eV in the volume is within the method's error, so even its sign is unsure.", "The remaining notes are on the crystal's structure and ground state.", "The crystal lies 39 meV per atom above another structure of this formula, one built by analogy with a form of IrSbS, in space group Pca2_1."]}, "run_times": {"this_property": ["r²SCAN relaxation in a fixed cell, 6 runs (6 atoms, 400 k-points): from 18 s (1 step) to 39 s (5 steps) on 4 vCPUs (Intel Xeon), summing to 3.0 min.", "r²SCAN single point with band energies, 3 runs (6 atoms, bands at 75 k-points): from 11 s (90 k-points) to 11 s (80 k-points) on 4 vCPUs (Intel Xeon), summing to 33 s.", "Together these used 14 vCPU-minutes."]}}